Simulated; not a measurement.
{"series": "Ions by the loss of H from SiH₃₋ₙ(NHtBu)ₙ, in the gas", "what_changes": "the number of H ligands that NHtBu replaces, n", "about": "These values are gathered from the members' own records, and the series may have further members that aren't given here. A pair of members is compared in the methods that have both. The methods disagree on it if two put it in opposite orders, each by more than any stated margin, and it's otherwise too close to tell if one is within that margin. Signs are counted likewise. A percentage is null where the mean size is within the margin. Agreement between methods doesn't show that they're right.", "quantities": [{"quantity": "the threshold at 0 K of dissociative attachment, with the electron on what is lost, in eV", "methods_and_checks": ["A threshold is the least energy that an electron has to bring for the parts at rest, with no barrier or resonance calculated, and a negative one means that the step gives out energy. Single points in PySCF, in a triple-zeta basis with diffuse functions (quadruple zeta for CCSD(T)), on ωB97X-D3(BJ) structures, with a shared spin–orbit shift and, unless the value is vertical, zero-point energy. A member may never have been made. Each ion has the lowest form that any start reached. Other isomers weren't searched for, and may lie lower. Thresholds of attachment aren't checked against measurements."], "members": [{"member": "e⁻ + SiH3 → SiH2 + H⁻", "ωB97M-V": 2.05, "PBE0-D3(BJ)": 2.45, "r²SCAN-D4": 2.54, "B2GP-PLYP-D3(BJ)": 2.44, "CCSD(T)": 2.21}, {"member": "e⁻ + SiH2(NHtBu) → SiH(NHtBu) + H⁻", "ωB97M-V": 1.26, "PBE0-D3(BJ)": 1.62, "r²SCAN-D4": 1.67, "B2GP-PLYP-D3(BJ)": 1.62, "CCSD(T)": 1.38}, {"member": "e⁻ + SiH(NHtBu)2 → Si(NHtBu)2 + H⁻", "ωB97M-V": 0.82, "PBE0-D3(BJ)": 1.19, "r²SCAN-D4": 1.22, "B2GP-PLYP-D3(BJ)": 1.18}], "agreement": {"margin": 0.05, "all methods": {"on_each_member's_sign": {"agree": 3, "disagree": 0}, "on_each_pair's_order": {"agree": 3, "disagree": 0}}, "PBE0-D3(BJ) against ωB97M-V": {"on_each_member's_sign": {"agree": 3, "disagree": 0}, "on_each_pair's_order": {"agree": 3, "disagree": 0}, "mean_difference": 0.377, "mean_absolute_difference_as_percent_of_the_mean_size": 27.4, "mean_absolute_difference_in_changes_between_members_as_percent_of_their_mean_size": 3.3}, "r²SCAN-D4 against ωB97M-V": {"on_each_member's_sign": {"agree": 3, "disagree": 0}, "on_each_pair's_order": {"agree": 3, "disagree": 0}, "mean_difference": 0.433, "mean_absolute_difference_as_percent_of_the_mean_size": 31.5, "mean_absolute_difference_in_changes_between_members_as_percent_of_their_mean_size": 7.3}, "B2GP-PLYP-D3(BJ) against ωB97M-V": {"on_each_member's_sign": {"agree": 3, "disagree": 0}, "on_each_pair's_order": {"agree": 3, "disagree": 0}, "mean_difference": 0.37, "mean_absolute_difference_as_percent_of_the_mean_size": 26.9, "mean_absolute_difference_in_changes_between_members_as_percent_of_their_mean_size": 2.4}, "CCSD(T) against ωB97M-V": {"on_each_member's_sign": {"agree": 2, "disagree": 0}, "on_each_pair's_order": {"agree": 1, "disagree": 0}, "mean_difference": 0.14, "mean_absolute_difference_as_percent_of_the_mean_size": 8.5, "mean_absolute_difference_in_changes_between_members_as_percent_of_their_mean_size": 5.1}}}, {"quantity": "the threshold at 0 K of dissociative ionisation, in eV", "methods_and_checks": ["A threshold is the least energy that an electron has to bring for the parts at rest, with no barrier or resonance calculated, and a negative one means that the step gives out energy. Single points in PySCF, in a triple-zeta basis with diffuse functions (quadruple zeta for CCSD(T)), on ωB97X-D3(BJ) structures, with a shared spin–orbit shift and, unless the value is vertical, zero-point energy. A member may never have been made. Each ion has the lowest form that any start reached. Other isomers weren't searched for, and may lie lower. The check that follows covers only the members that are marked as within it. On 16 measured thresholds of dissociative ionisation (of halomethanes, three hydrides and three carbonyls), ωB97M-V is off by a mean of 0.25 eV (2.1%), which passes the limit of 3% that was set beforehand, as do its trends."], "members": [{"member": "e⁻ + SiH3 → SiH2⁺ + H + 2 e⁻", "ωB97M-V": 11.86, "PBE0-D3(BJ)": 11.96, "r²SCAN-D4": 12.09, "B2GP-PLYP-D3(BJ)": 11.85, "CCSD(T)": 12.03}, {"member": "e⁻ + SiH2(NHtBu) → SiH(NHtBu)⁺ + H + 2 e⁻", "ωB97M-V": 9.99, "PBE0-D3(BJ)": 9.97, "r²SCAN-D4": 10.01, "B2GP-PLYP-D3(BJ)": 9.94, "CCSD(T)": 10.09}, {"member": "e⁻ + SiH(NHtBu)2 → Si(NHtBu)2⁺ + H + 2 e⁻", "ωB97M-V": 9.03, "PBE0-D3(BJ)": 8.96, "r²SCAN-D4": 8.99, "B2GP-PLYP-D3(BJ)": 8.97}], "agreement": {"margin": 0.05, "all methods": {"on_each_member's_sign": {"agree": 3, "disagree": 0}, "on_each_pair's_order": {"agree": 3, "disagree": 0}}, "PBE0-D3(BJ) against ωB97M-V": {"on_each_member's_sign": {"agree": 3, "disagree": 0}, "on_each_pair's_order": {"agree": 3, "disagree": 0}, "mean_difference": 0.00333, "mean_absolute_difference_as_percent_of_the_mean_size": 0.6, "mean_absolute_difference_in_changes_between_members_as_percent_of_their_mean_size": 6.0}, "r²SCAN-D4 against ωB97M-V": {"on_each_member's_sign": {"agree": 3, "disagree": 0}, "on_each_pair's_order": {"agree": 3, "disagree": 0}, "mean_difference": 0.07, "mean_absolute_difference_as_percent_of_the_mean_size": 0.9, "mean_absolute_difference_in_changes_between_members_as_percent_of_their_mean_size": 9.5}, "B2GP-PLYP-D3(BJ) against ωB97M-V": {"on_each_member's_sign": {"agree": 3, "disagree": 0}, "on_each_pair's_order": {"agree": 3, "disagree": 0}, "mean_difference": -0.04, "mean_absolute_difference_as_percent_of_the_mean_size": 0.4, "mean_absolute_difference_in_changes_between_members_as_percent_of_their_mean_size": 1.8}, "CCSD(T) against ωB97M-V": {"on_each_member's_sign": {"agree": 2, "disagree": 0}, "on_each_pair's_order": {"agree": 1, "disagree": 0}, "mean_difference": 0.135, "mean_absolute_difference_as_percent_of_the_mean_size": 1.2, "mean_absolute_difference_in_changes_between_members_as_percent_of_their_mean_size": 3.7}}}, {"quantity": "the threshold at 0 K of dissociative attachment, with the electron on what remains, in eV", "methods_and_checks": ["A threshold is the least energy that an electron has to bring for the parts at rest, with no barrier or resonance calculated, and a negative one means that the step gives out energy. Single points in PySCF, in a triple-zeta basis with diffuse functions (quadruple zeta for CCSD(T)), on ωB97X-D3(BJ) structures, with a shared spin–orbit shift and, unless the value is vertical, zero-point energy. A member may never have been made. Each ion has the lowest form that any start reached. Other isomers weren't searched for, and may lie lower. Thresholds of attachment aren't checked against measurements."], "members": [{"member": "e⁻ + SiH3 → SiH2⁻ + H", "ωB97M-V": 1.84, "PBE0-D3(BJ)": 1.79, "r²SCAN-D4": 1.84, "B2GP-PLYP-D3(BJ)": 1.92, "CCSD(T)": 1.86}, {"member": "e⁻ + SiH2(NHtBu) → SiH(NHtBu)⁻ + H", "ωB97M-V": 2.11, "PBE0-D3(BJ)": 2.1, "r²SCAN-D4": 2.14, "B2GP-PLYP-D3(BJ)": 2.19, "CCSD(T)": 2.11}], "agreement": {"margin": 0.05, "all methods": {"on_each_member's_sign": {"agree": 2, "disagree": 0}, "on_each_pair's_order": {"agree": 1, "disagree": 0}}, "PBE0-D3(BJ) against ωB97M-V": {"on_each_member's_sign": {"agree": 2, "disagree": 0}, "on_each_pair's_order": {"agree": 1, "disagree": 0}, "mean_difference": -0.03, "mean_absolute_difference_as_percent_of_the_mean_size": 1.5, "mean_absolute_difference_in_changes_between_members_as_percent_of_their_mean_size": 14.8}, "r²SCAN-D4 against ωB97M-V": {"on_each_member's_sign": {"agree": 2, "disagree": 0}, "on_each_pair's_order": {"agree": 1, "disagree": 0}, "mean_difference": 0.015, "mean_absolute_difference_as_percent_of_the_mean_size": 0.8, "mean_absolute_difference_in_changes_between_members_as_percent_of_their_mean_size": 11.1}, "B2GP-PLYP-D3(BJ) against ωB97M-V": {"on_each_member's_sign": {"agree": 2, "disagree": 0}, "on_each_pair's_order": {"agree": 1, "disagree": 0}, "mean_difference": 0.08, "mean_absolute_difference_as_percent_of_the_mean_size": 4.1, "mean_absolute_difference_in_changes_between_members_as_percent_of_their_mean_size": 0.0}, "CCSD(T) against ωB97M-V": {"on_each_member's_sign": {"agree": 2, "disagree": 0}, "on_each_pair's_order": {"agree": 1, "disagree": 0}, "mean_difference": 0.01, "mean_absolute_difference_as_percent_of_the_mean_size": 0.5, "mean_absolute_difference_in_changes_between_members_as_percent_of_their_mean_size": 7.4}}}]}